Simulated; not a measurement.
{"formula": "TaCo2B4", "space_group": "Immm", "property": "phonon spectrum", "method": {"name": "harmonic phonons by finite displacements in r²SCAN", "program": "The DFT code for the forces and phonopy 4.13 for the interpolation, with our own scripts for the force constants and sums", "known_error": "In our tests on crystals that r²SCAN makes metals without moments, the entropy at 298 K was typically 2% from the measured one and at worst 13% too low (13 crystals), the highest optical frequency at Γ, without any longitudinal shift, typically 4% and at worst 14% (14), and the zone's boundary wasn't tested."}, "notes": ["The force constants are from frozen waves at 18 distinct wavevectors, on a superlattice that is at least 12 Å across.", "The electrons are smeared by 0.15 eV, which weakens any anomaly that comes from the Fermi surface.", "The sums over the modes are given whether or not the crystal survives to each temperature, and leave out anharmonicity, thermal expansion and the electrons' part.", "The k-points can move a metal's low modes far: in our tests a denser mesh raised one by half in one metal, and made a large imaginary one real in another.", "An instability that the Fermi surface causes between the calculated wavevectors could be missed, as could a weak one to a uniform strain.", "The Debye temperature is that of a Debye spectrum with the same mean frequency, and can lie far from the usual one, which rests on the sound waves.", "The dispersion's lines are in the reciprocal axes of the conventional cell, and run from Γ up to the wave that doubles the primitive cell. A point with * is interpolated, which is least sure for the lowest branches, and can make a real mode imaginary.", "Wavevectors q are in the reciprocal axes of the conventional cell.", "The values leave out spin–orbit coupling.", "The remaining notes are on the crystal's structure and ground state.", "r²SCAN puts the magnetic metals Cr, Fe and Co too low in energy beside many of their compounds, so one that has been made can seem unstable, most of all where that element is among its competing phases."], "structure": {"cell": {"a": 3.027, "b": 3.119, "c": 12.375}, "sites": [["Ta", "2a", 0, 0, 0], ["Co", "4j", 0.5, 0, 0.1865], ["B", "4i", 0, 0, 0.4245], ["B", "4j", 0.5, 0, 0.3479]], "relaxed_in": "r²SCAN", "starting_structure": "a calculated one, made by putting other elements into a structure from the Materials Project or the Crystallography Open Database and relaxing it with the learned potential PET-OMat"}, "values": {"has_imaginary_modes": false, "highest_frequency_cm-1": 830, "optical_frequencies_at_gamma_cm-1": [171, 177, 228, 235, 249, 326, 392, 425, 438, 449, 512, 630, 653, 660, 714, 721, 784, 822], "frequencies_at_zone_boundary_cm-1": {"q = (0, 0, 1)": [88, 95, 151, 152, 157, 227, 235, 237, 316, 403, 426, 431, 439, 537, 634, 636, 652, 714, 724, 798, 814], "q = (1/2, 0, 1/2)": [162, 171, 184, 201, 208, 209, 225, 283, 287, 443, 449, 476, 551, 609, 630, 641, 649, 763, 768, 809, 811], "q = (0, 1/2, 1/2)": [163, 173, 208, 208, 224, 230, 232, 282, 282, 425, 448, 517, 526, 535, 601, 681, 688, 698, 716, 803, 804], "q = (1/2, 1/2, 0)": [167, 190, 202, 208, 208, 246, 249, 281, 292, 449, 466, 472, 545, 596, 630, 673, 710, 719, 738, 780, 804]}, "dispersion_cm-1": {"(ζ, 0, 0)": {"ζ = 0": [0, 0, 0, 171, 177, 228, 235, 249, 326, 392, 425, 438, 449, 512, 630, 653, 660, 714, 721, 784, 822], "ζ = 1/4*": [115, 118, 169, 192, 196, 218, 226, 264, 311, 419, 446, 466, 510, 583, 622, 631, 651, 712, 714, 817, 826], "ζ = 1/2": [163, 171, 182, 200, 208, 217, 218, 283, 288, 444, 448, 476, 550, 609, 629, 641, 649, 762, 769, 808, 811], "ζ = 3/4*": [135, 142, 160, 168, 202, 225, 229, 262, 309, 426, 438, 459, 513, 601, 617, 631, 651, 707, 718, 814, 829], "ζ = 1": [88, 95, 151, 152, 157, 227, 235, 237, 316, 403, 426, 431, 439, 537, 634, 636, 652, 714, 724, 798, 814]}, "(0, ζ, 0)": {"ζ = 0": [0, 0, 0, 171, 177, 228, 235, 249, 326, 392, 425, 438, 449, 512, 630, 653, 660, 714, 721, 784, 822], "ζ = 1/4*": [114, 114, 169, 195, 207, 223, 226, 261, 309, 427, 450, 473, 482, 519, 628, 653, 670, 710, 713, 792, 812], "ζ = 1/2": [163, 173, 208, 209, 223, 227, 237, 271, 292, 425, 448, 517, 527, 532, 602, 681, 688, 698, 715, 803, 804], "ζ = 3/4*": [138, 144, 162, 173, 208, 227, 234, 267, 299, 433, 442, 473, 478, 530, 608, 653, 674, 705, 721, 800, 806], "ζ = 1": [88, 95, 151, 152, 157, 227, 235, 237, 316, 403, 426, 431, 439, 537, 634, 636, 652, 714, 724, 798, 814]}, "(0, 0, ζ)": {"ζ = 0": [0, 0, 0, 171, 177, 228, 235, 249, 326, 392, 425, 438, 449, 512, 630, 653, 660, 714, 721, 784, 822], "ζ = 1/4*": [30, 31, 55, 169, 175, 228, 235, 248, 325, 393, 425, 437, 448, 516, 630, 653, 656, 715, 721, 785, 822], "ζ = 1/2": [58, 60, 105, 162, 168, 228, 235, 244, 321, 396, 426, 433, 445, 526, 632, 646, 652, 715, 722, 790, 819], "ζ = 3/4*": [80, 84, 142, 155, 158, 227, 235, 240, 318, 401, 428, 429, 441, 534, 633, 638, 652, 714, 724, 795, 816], "ζ = 1": [88, 95, 151, 152, 157, 227, 235, 237, 316, 403, 426, 431, 439, 537, 634, 636, 652, 714, 724, 798, 814]}}, "density_of_states": {"bin_width_cm-1": 50, "percent_of_modes": [0, 1, 3, 12, 17, 8, 2, 0, 6, 9, 5, 2, 8, 7, 9, 3, 7]}, "mean_frequency_cm-1": 446, "mean_frequency_by_element_cm-1": {"Ta": 184, "Co": 243, "B": 613}, "debye_temperature_of_the_mean_frequency_K": 856, "widest_gap_cm-1": 66, "branch_groups": [{"branches": 9, "range_cm-1": [0, 326], "kinetic_energy_percent": {"Co": 64, "Ta": 33}}, {"branches": 10, "range_cm-1": [392, 770], "kinetic_energy_percent": {"B": 97}}, {"branches": 2, "range_cm-1": [780, 830], "kinetic_energy_percent": {"B": 100}}], "zero_point_energy_meV_per_atom": 83.0, "vibrational_free_energy_meV_per_atom": {"50 K": 83, "100 K": 82, "200 K": 76, "298 K": 65, "600 K": -4, "1000 K": -149}, "vibrational_entropy_J_per_K_mol_atoms": {"50 K": 0.4, "100 K": 2.6, "200 K": 8.7, "298 K": 14.6, "600 K": 28.5, "1000 K": 40.4}, "isochoric_heat_capacity_J_per_K_mol_atoms": {"50 K": 1.3, "100 K": 5.6, "200 K": 12.4, "298 K": 16.9, "600 K": 22.3, "1000 K": 23.9}, "isochoric_specific_heat_at_298_K_J_per_g_K": 0.347, "mean_on_site_force_constant_N_per_m": {"Ta": 412, "Co": 226, "B": 252}, "rms_displacement_along_one_axis_at_298_K_Å": {"Ta": 0.041, "Co": 0.054, "B": 0.06}, "rms_displacement_along_one_axis_at_0_K_Å": {"Ta": 0.024, "Co": 0.036, "B": 0.053}, "rms_displacement_by_axis_at_298_K_Å": {"Ta": {"a": 0.04, "b": 0.04, "c": 0.043}, "Co": {"a": 0.059, "b": 0.055, "c": 0.047}, "B": {"a": 0.058, "b": 0.064, "c": 0.059}}}, "ground_state": {"method": "r²SCAN", "program": "dft", "energy_above_hull_meV_per_atom": 13, "magnetic_order": "none"}, "notes_on_the_results": {"notes": ["The zone's boundary is listed only where a wave doubles the cell. The softest mode there has 83% of its kinetic energy on Ta and 11% on B, and moves the atoms mostly along a. Ta moves furthest."]}, "run_times": {"this_property": ["r²SCAN single point (7 atoms, 1,600 k-points): 12 s on 4 vCPUs (AMD EPYC).", "r²SCAN single point, 122 runs: from 9 s (7 atoms, 1,600 k-points) to 45 s (28 atoms, 400 k-points) on 16 vCPUs (AMD EPYC), summing to 62 min.", "phonopy, phonon spectrum and thermal properties from given force constants (7 atoms): 3 s on 4 vCPUs (AMD EPYC).", "phonopy, phonon density of states from given force constants (7 atoms): 3 s on 4 vCPUs (AMD EPYC).", "phonopy, phonon dispersion from given force constants (7 atoms): 2 s on 4 vCPUs (AMD EPYC).", "Together these used 16 vCPU-hours."]}}